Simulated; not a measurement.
{"formula": "NaErW2O8", "space_group": "I-4", "property": "relaxed structure and formation energy", "method": {"name": "r²SCAN", "program": "our DFT code", "known_error": "On compounds of trivalent lanthanides with 4f in the core in our tests, it missed measured volumes by 1.5% and five formation enthalpies by 0.1 eV per atom on average. Its competing phases and elements may have used any of our builds. Put on one zero, their energies agreed within 0.13 meV per atom in nine of ten, but about one magnetic run in fifty ended in another state."}, "notes": ["A learned potential took the relaxation's first steps, and DFT finished it. No distortion of lower symmetry was looked for, except any that an order of spins or orbitals brings, so the crystal may be unstable against one.", "The values with spin–orbit coupling rest on a further run, with no atom moved. All the others leave it out. In our tests on six compounds, our DFT code and VASP differed by 0.01 eV per atom on average in the coupling's effect on the formation energy.", "The hull is built from a list of measured and predicted phases of these elements, in the same method. Most of those were relaxed by a learned potential and then loosely by DFT, which in a few left the potential's cell as it was.", "A label such as W1 counts that element's sites, in the structure's order.", "The formation energy is relative to bcc Na, hcp Er (taken without spin, though weak 5d moments would lower that metal by about 20 meV per atom in r²SCAN with 4f frozen), bcc W and O₂ molecules.", "Our list of phases has no other structure of this formula, so none was compared.", "Er is calculated as trivalent, with its 4f electrons held in the core, so their moment and levels are left out. Its PAW file is pslibrary's, regenerated with an added f projector that was set by agreement with VASP.", "Holding 4f in the core leaves false steps in formation energy from one lanthanide to the next. In our tests against measurement, and relative to La₂O₃, the sesquioxides in plain r²SCAN are bound too weakly by 0.4 eV for each Pr, 0.25 for Nd and 0.1 for Sm, and too strongly by up to 0.1 for Tb to Er and 0.2 for Tm. Gd's and Lu's, with 4f in the valence, are 0.15 and 0.2 too weak on that scale. The steps are smaller in alloys. The energy above the hull mostly cancels these steps. A frozen 4f shell overstates the lanthanides' contraction. In our r²SCAN tests against measured cells, insulators' volumes were typically 2% too large with Pr or Nd and 1 to 2% too small with Dy to Tm, against 0.5% too large with Y, La or Lu.", "The gap in r²SCAN is usually too narrow, but the 4f levels that are left out, above all Pr's and Tb's, can really lie inside a wide gap, and make the real one narrower still.", "Its values with spin–orbit coupling are our DFT code's without it, plus the changes that VASP finds in r²SCAN, since our DFT code can't add it with our PAW files that hold 4f electrons in the core."], "structure": {"cell": {"a": 5.165, "c": 11.132}, "sites": [["Na", "2a", 0, 0, 0], ["Er", "2c", 0, 0.5, 0.25], ["W", "2b", 0, 0, 0.5], ["W", "2d", 0, 0.5, 0.75], ["O", "8g", 0.1503, 0.2439, 0.4094], ["O", "8g", 0.1679, 0.7441, 0.8333]], "relaxed_in": "r²SCAN", "before_relaxation": {"source": "a calculated one from the Open Quantum Materials Database", "space_group": "I-4", "cell": {"a": 5.165, "c": 11.089}, "sites": [["Na", "2a", 0, 0, 0], ["Er", "2c", 0, 0.5, 0.25], ["W", "2b", 0, 0, 0.5], ["W", "2d", 0, 0.5, 0.75], ["O", "8g", 0.1551, 0.2444, 0.4082], ["O", "8g", 0.1695, 0.7457, 0.835]]}}, "values": {"formation_energy_eV_per_atom": -2.755, "energy_above_hull_meV_per_atom": 0, "band_gap_eV": 4.26, "gap_is_direct": false, "least_direct_gap_eV": 4.27, "density_g_per_cm3": 7.67, "volume_Å3_per_atom": 12.37, "magnetic_order_without_4f_moments": "none", "formation_energy_with_spin_orbit_eV_per_atom": -2.736, "band_gap_with_spin_orbit_eV": 4.19, "least_direct_gap_with_spin_orbit_eV": 4.2, "dimensions_of_bonding": 3, "is_polar": false, "nearest_neighbours_Å": {"W–O": 1.79, "Er–O": 2.35, "Na–O": 2.44}, "neighbours": {"Na": "8 O (4 at 2.44 and 4 at 2.46 Å) [NaO₈ triangular dodecahedron]", "Er": "8 O (4 at 2.35 and 4 at 2.36 Å) [ErO₈ triangular dodecahedron]", "W1": "4 O at 1.79 Å [WO₄ tetrahedron]", "W2": "4 O at 1.79 Å [WO₄ tetrahedron, angles 106 to 118°]", "O1": "1 W at 1.79 Å, 1 Er at 2.35 Å and 1 Na at 2.46 Å", "O2": "1 W at 1.79 Å, 1 Er at 2.36 Å and 1 Na at 2.44 Å"}, "shortest_distances_of_other_pairs_Å": {"Na–W": 3.65, "Er–W": 3.65, "Na–Er": 3.8, "W–W": 3.8}, "lowest_mixture_of_other_formulas": [{"formula": "Er2W3O12", "space_group": "C2/c", "share_of_atoms": 0.567, "formation_energy_eV_per_atom": -2.885, "structure_is_from": "the Materials Project"}, {"formula": "Na5ErW4O16", "space_group": "I4_1/a", "share_of_atoms": 0.433, "formation_energy_eV_per_atom": -2.533}], "energy_above_that_mixture_meV_per_atom": -23}, "notes_on_the_results": {"notes": ["Through its 8 O, Na shares edges with 4 Er, and corners with 8 W. Through its 8 O, Er shares edges with 4 Na, and corners with 8 W. Through its 4 O, each W shares corners with 4 Na and 4 Er.", "No moments survive from a start with parallel spins.", "The band gap is indirect, from Γ to a point near k = (0, 0, 0.44). At their nearest, the two edges' k-points lie 0.25 Å⁻¹ apart. The least direct gap lies at Γ. Here k is in the reciprocal axes of the conventional cell.", "In VASP's r²SCAN, the gap with spin–orbit coupling is 4.19 eV, against 4.26 eV without it."]}, "run_times": {"relaxation_and_ground_state": ["The learned potential PET-OMat, first guess at the structure, which DFT may not use (12 atoms): 9 s on 4 vCPUs (AMD EPYC).", "Our DFT code, r²SCAN single point, 2 runs (12 atoms): 21 s (245 k-points) and 22 s (75 k-points, spin-polarised) on 4 vCPUs (Intel Xeon).", "Our DFT code, r²SCAN relaxation (12 atoms, 75 k-points, 6 steps): 18 s on 4 vCPUs (Intel Xeon).", "Our DFT code, r²SCAN single point with band energies, 2 runs (12 atoms, 75 k-points): 10 s (bands at 10 k-points) and 35 s (bands at 81 k-points) on 4 vCPUs (Intel Xeon)."]}}